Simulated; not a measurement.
{"material": "amorphous Ti₃₃Bi₃₁Ta₂₄La₁₂ oxide", "family": "optical oxide films and glasses", "design": {"base": "Ti", "second": "Ta", "second_percent": 24, "third": "Bi", "third_percent": 31, "fourth": "La", "fourth_percent": 12}, "nominal_atomic_percent": {"Bi": 10.67, "La": 4.13, "O": 65.58, "Ta": 8.26, "Ti": 11.36}, "method": "The learned potential PET-MAD-S 1.6 cooled 6 melts of about 98 atoms (starting temperature 4100 to 4400 K) at 89 to 98 K/ps, with its pressure corrected to DFT's, to 45% of their starting temperature, and then to 300 K in a few ps. r²SCAN+rVV10 then relaxed each glass's atoms and volume at 0 K. Springs kept the hot anions from pairing. So fast a quench leaves more disorder than a real glass has, and the composition may really crystallise or unmix. VASP then calculated the cells in r²SCAN+rVV10 at one k-point, without spin. A cell counts as relaxed if no force is over 0.15 eV/Å. A learned potential proposes how the ions follow a strain or a field, and directions in which it slides are pinned. That can leave one cell's modulus a fifth too high. The moduli are Voigt's averages, an upper bound. Neighbours are counted within 1.32 times the cation's usual distance to its three nearest anions, and their means are over the cations. The mean bond length averages each kind of bond's median. The formation energy is from the elements' crystals and molecules, whose runs had their own cutoff and k-meshes, with no correction. ε∞ and the Born charges are plain r²SCAN's. ε∞ and the Born charges are from our DFT code, by perturbation theory on a 3×3×3 mesh, and the ions' part of κ from its r²SCAN+rVV10 forces at one k-point. For the charges and the ions' part, our DFT code first relaxed each cell's atoms and volume again, in r²SCAN+rVV10. ε∞, the other values and any relaxed structure shown are of the cells as VASP had relaxed them. The spectrum is VASP's r²SCAN+U, with a U of 3 eV on La's 4f shell, in Dudarev's form. It is of independent electrons on a 2×2×2 mesh, with the empty bands raised by HSE06's shift from r²SCAN+U's levels. Tauc's line is fitted where α is 30,000 to 200,000 per cm, and no gap is given where it ends well below the cells' lowest transitions. The index is at 633 nm, from our DFT code's ε∞, with that spectrum's dispersion.", "check_against_measurements": {"summary": "Against measurements on dense films and bulk glasses of oxides and oxynitrides, this method's mean error, and its root-mean-square error in a change, were: density 1% low and 5% (45 cases); Young's modulus 18% low and 21% (29 cases); index 1% high and 3% (34 cases); dielectric constant κ 3% low and 37% (76 cases); Tauc gap 13% low and 23% (31 cases, and 1 with no value). Over amorphous materials of all sorts, they were 1% high and 2% for 50 bond lengths, and 1% high and 13% for 53 coordination numbers. No formation energy or thermal conductivity was compared. Those cases had ε∞, the Born charges and the forces from VASP, so the index and κ with our DFT code's haven't been compared with measurements. Those cases had no U on La, so the Tauc gap and the index with it haven't been compared with measurements.", "properties": {"density": {"bar": "met", "least_change_taken_as_resolved": "12%"}, "Young's modulus": {"bar": "missed, with an error in a change of 21% (23% among films), against a bar of 11% and 64% for predicting no change", "least_change_taken_as_resolved": "26%"}, "refractive index": {"bar": "missed, with an error in a change of 4.1% among films, against a bar of 3.5% and 19% for predicting no change", "least_change_taken_as_resolved": "7%"}, "dielectric constant κ": {"bar": "missed, with an error in a change of 37% (45% among films), against a bar of 15% and 90% for predicting no change", "least_change_taken_as_resolved": "57%"}, "Tauc gap": {"bar": "missed, with an error in a change of 23%, against a bar of 9% and 39% for predicting no change", "least_change_taken_as_resolved": "26%"}, "mean bond length": {"bar": "missed, with an error in a change of 2.7% among films, against a bar of 2% and 22% for predicting no change", "least_change_taken_as_resolved": "4%"}, "mean coordination number": {"bar": "missed, with an error in a change of 13% (15% among films), against a bar of 10% and 69% for predicting no change", "least_change_taken_as_resolved": "17%"}}}, "density_g_per_cm3": {"mean": 7.056, "standard_error": 0.057, "cells": 6}, "youngs_modulus_gpa": {"mean": 90.053, "standard_error": 3.72, "cells": 5}, "refractive_index": {"mean": 2.334, "standard_error": 0.007, "cells": 4}, "static_dielectric_constant": {"mean": 32.046, "standard_error": 0.611, "cells": 4}, "tauc_gap_ev": {"mean": 3.88, "standard_error": 0.065, "cells": 4}, "mean_coordination": {"mean": 5.877, "standard_error": 0.047, "cells": 6}, "mean_bond_length_angstrom": {"mean": 2.154, "standard_error": 0.005, "cells": 6}, "formation_energy_ev_per_atom": {"mean": -2.794, "standard_error": 0.006, "cells": 6}, "reuss_lower_bound_on_youngs_modulus_gpa": 81.329, "neighbours": {"Bi": {"O": {"number": 5.794, "median_distance_angstrom": 2.335}}, "La": {"O": {"number": 7.875, "median_distance_angstrom": 2.511}}, "O": {"Bi": {"number": 0.943, "median_distance_angstrom": 2.335}, "La": {"number": 0.488, "median_distance_angstrom": 2.511}, "Ta": {"number": 0.731, "median_distance_angstrom": 1.974}, "Ti": {"number": 0.92, "median_distance_angstrom": 1.923}}, "Ta": {"O": {"number": 5.776, "median_distance_angstrom": 1.974}}, "Ti": {"O": {"number": 5.313, "median_distance_angstrom": 1.923}}}, "spectrum": {"note": "Near and below the gap it includes the defect states that so fast a quench leaves.", "photon_energy_ev": [2.9, 3.4, 3.9, 4.4, 4.9, 5.4, 5.9, 6.4, 6.9], "epsilon_2": [0.0, 0.0, 0.026, 0.768, 2.462, 4.38, 5.855, 6.538, 6.619]}, "notes_on_the_results": {"remarks": ["Cell 1 gave no elastic constants. They came out unstable, which this method's noise can cause.", "HSE06's highest filled and lowest empty levels at Γ, which may be a defect's, lie 4.02, 3.96, 3.86, 3.92 eV apart in the cells. It puts the six levels on each side of the gap 0.99 eV further apart, on average, than r²SCAN+U does.", "Tauc's line is fitted to the cells' mean r²SCAN+U spectrum of independent electrons, raised by that much, where α is 30,000 to 200,000 cm⁻¹. α first reaches 10,000 cm⁻¹ at 4.10 eV and 100,000 cm⁻¹ at 4.60 eV.", "The cells' own indices are 2.324, 2.320, 2.338, 2.352, and those cells' mean density is 7.127 g/cm³."]}, "run_times": ["r²SCAN response to a field in our DFT code, 8 runs (96 to 102 atoms): 37 to 52 s each on one H100.", "r²SCAN+rVV10 relaxation in our DFT code, 4 runs (96 to 102 atoms): 82 to 164 s each on 8 vCPUs (AMD EPYC).", "r²SCAN+rVV10 force constants in our DFT code, along moves proposed by the learned potential PET-MAD-S 1.6, 4 runs (96 to 102 atoms): 156 to 355 s each on 8 vCPUs (AMD EPYC, Intel Xeon)."]}